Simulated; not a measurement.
{"formula": "LiYbW2O8", "space_group": "P2/c", "property": "a calculation that gave no result", "of": "the electronic and static permittivities, Born charges and optical vibrations at Γ", "method": {"name": "the dielectric response, starting from the crystal as relaxed in HSEsol", "program": "our DFT code", "in_general": "Perturbation theory gives the electronic permittivity and, except in most magnets, the Born charges. Where it can't take the ground state's functional, another stands in. Harmonic vibrations give the ions' part. Against measurements, r²SCAN's electronic permittivity was typically 5% off (HSE06's 2%), at worst 31% high or 66% low, and the top frequency 3%. Across 120 crystals, r²SCAN's static permittivity was typically 4% off below 20, and 21% above. Our DFT code gives the electrons' response and force constants. A repeat uses VASP. Our own scripts take slopes where runs give only forces or Berry phases, impose symmetry and sum rules, find the modes, and apply Gonze and Lee's formulas."}, "notes": ["Its times may leave out other runs that it had begun."], "structure": {"cell": {"a": 4.923, "b": 5.817, "c": 10.774, "beta": 114.64}, "sites": [["Li", "2e", 0, 0.2363, 0.25], ["Yb", "2f", 0.5, 0.818, 0.25], ["W", "4g", 0.2656, 0.3214, 0.0152], ["O", "4g", 0.1552, 0.3927, 0.597], ["O", "4g", 0.2292, 0.1289, 0.134], ["O", "4g", 0.2819, 0.1349, 0.8882], ["O", "4g", 0.3453, 0.4095, 0.3889]], "relaxed_in": "HSEsol", "starting_structure": "a calculated one from the Materials Project"}, "notes_on_the_results": {"notes": ["The electrons, or their response, did not reach self-consistency."]}, "run_times": {"this_calculation": ["Our DFT code, HSEsol DFPT Γ-point phonons with their ground state (48 atoms, 8 k-points, spin-polarised): 9.0 h on 32 vCPUs (AMD EPYC).", "Our DFT code, HSEsol single point (48 atoms, 16 k-points, spin-polarised): 2.8 h on 16 vCPUs (Intel Xeon).", "Our DFT code, HSEsol DFPT permittivity and Born charges with their ground state, stopped by an error, 2 runs (48 atoms, 16 k-points, spin-polarised): 2.4 to 2.6 h each on 32 vCPUs (Intel Xeon).", "Together these used 494 vCPU-hours."]}}